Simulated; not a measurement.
{"formula": "Nb6VAu", "space_group": "Cmmm", "property": "optical response and colour of a metal", "method": {"name": "r²SCAN", "program": "dft", "known_error": "In our tests on 21 metals, its reflectance near 633 nm missed the measured one by 4 percentage points in the median, but by 19 to 28 in copper, TiN and AuAl₂, and in an earlier test by 38 in VN."}, "notes": ["The spectrum is that of independent particles, without local fields or spin–orbit coupling. The free electrons' damping isn't calculated, but taken as 0.1 eV. The transitions between bands are smeared by 0.1 eV, and their lifetimes, which would smooth peaks and dips, are left out.", "A reflectance is a flat surface's at normal incidence, and the colour is that of its mirror reflection in daylight. They and ε are means over polarisations. The film is free-standing and has that mean ε, and the sunlight is AM1.5G. The sphere is far smaller than the wavelength, and a value for a range is a mean over photon energy.", "These are the figures of the magnetic order that is given, and can change much with that order. The plasma energy and colour can be far off if the moments are false.", "The lowest plasmon is taken as the first energy at which ε₁ rises through zero with an ε₂ under 2, or under 5 if that zero is sharp. The strongest peak of energy loss can lie far higher. Over 8 eV ε₁ often grazes zero, so the plasmon can be many eV wide, and another zero could have counted. Its energy hasn't been tested against measurement.", "The remaining notes are on the crystal's structure and ground state.", "r²SCAN can give a metal moments that are too large, or that the real one lacks, and can choose the wrong order."], "caution": "The crystal's structure or ground state is in some doubt; see the notes after the results.", "structure": {"cell": {"a": 6.623, "b": 9.312, "c": 4.484}, "sites": [["Nb", "4e", 0.25, 0.25, 0], ["Nb", "4h", 0.2285, 0, 0.5], ["Nb", "4j", 0, 0.2531, 0.5], ["V", "2a", 0, 0, 0], ["Au", "2b", 0.5, 0, 0]], "relaxed_in": "r²SCAN", "starting_structure": "a calculated one from the Alexandria database"}, "values": {"unscreened_plasma_energy_of_free_electrons_eV": 4.17, "least_unscreened_plasma_energy_over_polarisations_eV": 3.48, "polarisation_of_plasmon_and_onset": "along a", "lowest_plasmon_eV": 13.11, "interband_onset_eV": null, "reflectance_percent": {"450 nm": 56, "550 nm": 63, "633 nm": 66, "650 nm": 67}, "permittivity_at_633_nm": {"ε1": -11, "ε2": 26}, "interband_ε2": {"0.5 eV": 145, "0.75 eV": 94, "1 eV": 80, "1.25 eV": 51, "1.5 eV": 38, "2 eV": 25, "3 eV": 17, "5 eV": 12}, "plasmonic_quality_−ε1/ε2_at_633_nm": 0.41, "colour_CIELAB": {"L*": 83, "a*": 0, "b*": 6, "C*": 6}, "sunlight_absorbed_by_an_opaque_piece_percent": 31, "daylight_through_a_10_nm_film_percent": 18, "width_of_hyperbolic_range_eV": 0.0, "absorption_of_a_small_sphere_in_water_um2_per_um3": {"400 to 700 nm": 13, "700 to 1350 nm": 2.9}, "mean_interband_ε2_from_800_to_2500_nm": 77}, "ground_state": {"method": "r²SCAN", "program": "dft", "energy_above_hull_meV_per_atom": 63, "magnetic_order": "ferromagnetic", "kind_of_order_is_decided_in_this_method": false}, "notes_on_the_results": {"notes": ["The free electrons' plasma energy is 4.17 eV (4.8 along a, 3.5 along b and 4.1 along c). The plasmon is given for light polarised along a, where the crystal conducts best. With the transitions between bands, the lowest plasmon lies at 13.11 eV, where that polarisation's ε₁ rises through zero and ε₂, with the free electrons' part, is 1.7.", "For light polarised along a, the ε₂ of the transitions between bands is already over 1 at 0.3 eV, the lowest energy that is looked at, so no onset is given. A clear window, in which it stays under 1 just above the plasmon, is looked for only where the plasmon lies under 5 eV.", "At 633 nm, depending on the polarisation, it reflects 70% along a, 66% along b and 63% along c, a contrast of 7 points.", "The absorption of a small sphere of it in water has no strong, clear peak between 0.5 and 5 eV, but rises to 41 μm² per μm³ by 5 eV. The sphere's plasmon needs ε₁ near −3.5 and a small ε₂.", "From 3.35 eV to 3.61 eV, ε₁ is negative for one polarisation and positive for another, and that is the widest of several such stretches. But to count as hyperbolic it has to be larger in size than ε₂ in both, and no such range is 0.05 eV wide. Within that stretch it comes nearest at 3.48 eV, where ε is −2.0 + 17i along a, 0.73 + 18i along b and −0.80 + 20i along c.", "The remaining notes are on the crystal's structure and ground state.", "The magnetic order is undecided, since the lowest states are too close to rank with confidence."]}, "run_times": {"this_property": ["r²SCAN single point with independent-particle optics (8 atoms, 720 k-points, 134 bands, k·p interpolation between the k-points, spin-polarised): 94 s on 16 vCPUs (AMD EPYC)."]}}